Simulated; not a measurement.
{"formula": "Sr2ScGaSe5", "space_group": "Cmc2_1", "property": "infrared spectrum", "method": {"name": "r²SCAN+rVV10, from the harmonic vibrations at Γ and the Born charges, with the response to a field in r²SCAN", "program": "dft", "known_error": "In our tests of r²SCAN on 200 measured infrared and Raman lines of 41 crystals, half of the frequencies were within 1.6% and nine in ten within 7%, soft ones worst, but no intensity was compared with a measurement."}, "notes": ["By symmetry, the optical modes are 9A2, seen in Raman spectra alone; and 17A1 + 8B1 + 17B2, seen in both Raman and infrared spectra.", "Only a few kinds of bond are examined in naming a mode's motion, so it may also stretch others.", "The lines are at their harmonic, transverse frequencies. Stability away from Γ wasn't calculated. Intensities are areas, averaged over directions and for a mole of the formula as it's written. A relative one has the largest as 100, and is null where symmetry forbids the line. Brackets give the direction of the field that is absorbed. Only the main shares of the kinetic energy are given.", "The remaining notes are on the crystal's structure and ground state.", "The gap in r²SCAN+rVV10 is typically 20 to 30% too narrow, by our tests."], "structure": {"cell": {"a": 4.007, "b": 18.112, "c": 12.685}, "sites": [["Sr", "4a", 0, 0.119, 0], ["Sr", "4a", 0, 0.1292, 0.3636], ["Sc", "4a", 0, 0.2091, 0.6585], ["Ga", "4a", 0, 0.4404, 0.2501], ["Se", "4a", 0, 0.0491, 0.6397], ["Se", "4a", 0, 0.2924, 0.0183], ["Se", "4a", 0, 0.3112, 0.3098], ["Se", "4a", 0, 0.3522, 0.679], ["Se", "4a", 0, 0.4982, 0.9126]], "relaxed_in": "r²SCAN+rVV10", "starting_structure": "a calculated one from the Alexandria database"}, "values": {"infrared_active_lines": 42, "strongest_line_cm-1": 178, "its_intensity_km_per_mol": 767, "total_intensity_km_per_mol": 2540, "highest_polar_longitudinal_frequency_cm-1": 301, "lines": [{"frequency_cm-1": 42, "symmetry": "A1 (∥ c)", "relative_intensity": 2, "raman_active": true, "kinetic_energy": "Se 59%, Sr 26%"}, {"frequency_cm-1": 51, "symmetry": "A1 (∥ c)", "relative_intensity": 0, "raman_active": true, "kinetic_energy": "Se 48%, Sr 32%, Ga 18%"}, {"frequency_cm-1": 57, "symmetry": "B2 (∥ b)", "relative_intensity": 0, "raman_active": true, "kinetic_energy": "Sr 59%, Se 33%"}, {"frequency_cm-1": 58, "symmetry": "A2", "relative_intensity": null, "raman_active": true, "kinetic_energy": "Se 64%, Ga 22%"}, {"frequency_cm-1": 67, "symmetry": "A2", "relative_intensity": null, "raman_active": true, "kinetic_energy": "Se 47%, Sr 41%"}, {"frequency_cm-1": 68, "symmetry": "B2 (∥ b)", "relative_intensity": 4, "raman_active": true, "kinetic_energy": "Se 65%, Ga 17%, Sr 15%"}, {"frequency_cm-1": 71, "symmetry": "B1 (∥ a)", "relative_intensity": 0, "raman_active": true, "kinetic_energy": "Se 50%, Sr 27%, Ga 23%"}, {"frequency_cm-1": 72, "symmetry": "A1 (∥ c)", "relative_intensity": 3, "raman_active": true, "kinetic_energy": "Se 56%, Sr 30%"}, {"frequency_cm-1": 75, "symmetry": "A2", "relative_intensity": null, "raman_active": true, "kinetic_energy": "Sr 60%, Se 39%"}, {"frequency_cm-1": 80, "symmetry": "B1 (∥ a)", "relative_intensity": 0, "raman_active": true, "kinetic_energy": "Se 71%, Ga 16%"}, {"frequency_cm-1": 81, "symmetry": "A1 (∥ c)", "relative_intensity": 3, "raman_active": true, "kinetic_energy": "Se 52%, Sr 37%"}, {"frequency_cm-1": 83, "symmetry": "B2 (∥ b)", "relative_intensity": 3, "raman_active": true, "kinetic_energy": "Se 50%, Sr 26%, Ga 17%"}, {"frequency_cm-1": 87, "symmetry": "B2 (∥ b)", "relative_intensity": 0, "raman_active": true, "kinetic_energy": "Se 52%, Sr 37%"}, {"frequency_cm-1": 89, "symmetry": "A2", "relative_intensity": null, "raman_active": true, "kinetic_energy": "Se 59%, Ga 21%"}, {"frequency_cm-1": 94, "symmetry": "A1 (∥ c)", "relative_intensity": 0, "raman_active": true, "kinetic_energy": "Se 47%, Sr 30%, Ga 15%"}, {"frequency_cm-1": 95, "symmetry": "B2 (∥ b)", "relative_intensity": 3, "raman_active": true, "kinetic_energy": "Se 54%, Sr 28%"}, {"frequency_cm-1": 101, "symmetry": "B1 (∥ a)", "relative_intensity": 0, "raman_active": true, "kinetic_energy": "Sr 84%, Se 15%"}, {"frequency_cm-1": 107, "symmetry": "B2 (∥ b)", "relative_intensity": 0, "raman_active": true, "kinetic_energy": "Sr 42%, Se 41%"}, {"frequency_cm-1": 113, "symmetry": "A1 (∥ c)", "relative_intensity": 5, "raman_active": true, "kinetic_energy": "Sr 54%, Se 41%"}, {"frequency_cm-1": 113, "symmetry": "A2", "relative_intensity": null, "raman_active": true, "kinetic_energy": "Se 89%"}, {"frequency_cm-1": 115, "symmetry": "B1 (∥ a)", "relative_intensity": 2, "raman_active": true, "kinetic_energy": "Se 96%"}, {"frequency_cm-1": 124, "symmetry": "B2 (∥ b)", "relative_intensity": 0, "raman_active": true, "kinetic_energy": "Se 78%, Sr 21%"}, {"frequency_cm-1": 124, "symmetry": "A1 (∥ c)", "relative_intensity": 0, "raman_active": true, "kinetic_energy": "Se 49%, Sr 39%"}, {"frequency_cm-1": 126, "symmetry": "B1 (∥ a)", "relative_intensity": 4, "raman_active": true, "kinetic_energy": "Se 70%, Sr 15%"}, {"frequency_cm-1": 129, "symmetry": "A1 (∥ c)", "relative_intensity": 2, "raman_active": true, "kinetic_energy": "Se 74%, Sr 22%"}, {"frequency_cm-1": 131, "symmetry": "B2 (∥ b)", "relative_intensity": 2, "raman_active": true, "kinetic_energy": "Se 72%, Sr 23%"}, {"frequency_cm-1": 133, "symmetry": "A2", "relative_intensity": null, "raman_active": true, "kinetic_energy": "Se 56%, Sr 42%"}, {"frequency_cm-1": 138, "symmetry": "A1 (∥ c)", "relative_intensity": 5, "raman_active": true, "kinetic_energy": "Se 57%, Sr 41%"}, {"frequency_cm-1": 139, "symmetry": "B2 (∥ b)", "relative_intensity": 0, "raman_active": true, "kinetic_energy": "Se 56%, Sr 38%"}, {"frequency_cm-1": 143, "symmetry": "A2", "relative_intensity": null, "raman_active": true, "kinetic_energy": "Se 57%, Sr 38%"}, {"frequency_cm-1": 145, "symmetry": "B1 (∥ a)", "relative_intensity": 14, "raman_active": true, "kinetic_energy": "Se 54%, Sr 44%"}, {"frequency_cm-1": 153, "symmetry": "B2 (∥ b)", "relative_intensity": 22, "raman_active": true, "kinetic_energy": "Se 74%, Sr 22%"}, {"frequency_cm-1": 157, "symmetry": "A1 (∥ c)", "relative_intensity": 17, "raman_active": true, "kinetic_energy": "Se 61%, Sr 39%"}, {"frequency_cm-1": 161, "symmetry": "A1 (∥ c)", "relative_intensity": 8, "raman_active": true, "kinetic_energy": "Se 88%"}, {"frequency_cm-1": 166, "symmetry": "B2 (∥ b)", "relative_intensity": 9, "raman_active": true, "kinetic_energy": "Se 62%, Sr 35%"}, {"frequency_cm-1": 175, "symmetry": "A1 (∥ c)", "relative_intensity": 0, "raman_active": true, "kinetic_energy": "Se 89%"}, {"frequency_cm-1": 178, "symmetry": "B1 (∥ a)", "relative_intensity": 100, "raman_active": true, "kinetic_energy": "Sc 63%, Se 35%"}, {"frequency_cm-1": 179, "symmetry": "A2", "relative_intensity": null, "raman_active": true, "kinetic_energy": "Sc 62%, Se 36%"}, {"frequency_cm-1": 183, "symmetry": "B2 (∥ b)", "relative_intensity": 0, "raman_active": true, "kinetic_energy": "Se 81%, Sr 18%"}, {"frequency_cm-1": 191, "symmetry": "B2 (∥ b)", "relative_intensity": 2, "raman_active": true, "kinetic_energy": "Se 93%"}, {"frequency_cm-1": 194, "symmetry": "A1 (∥ c)", "relative_intensity": 0, "raman_active": true, "kinetic_energy": "Se 96%"}, {"frequency_cm-1": 206, "symmetry": "B2 (∥ b)", "relative_intensity": 14, "raman_active": true, "kinetic_energy": "Se 48%, Ga 41%", "motion": "stretches Ga–Se"}, {"frequency_cm-1": 213, "symmetry": "A2", "relative_intensity": null, "raman_active": true, "kinetic_energy": "Se 53%, Ga 47%", "motion": "stretches Ga–Se"}, {"frequency_cm-1": 214, "symmetry": "B1 (∥ a)", "relative_intensity": 20, "raman_active": true, "kinetic_energy": "Se 51%, Ga 48%", "motion": "stretches Ga–Se"}, {"frequency_cm-1": 216, "symmetry": "A1 (∥ c)", "relative_intensity": 4, "raman_active": true, "kinetic_energy": "Se 46%, Ga 34%, Sc 17%", "motion": "stretches Ga–Se"}, {"frequency_cm-1": 239, "symmetry": "B2 (∥ b)", "relative_intensity": 40, "raman_active": true, "kinetic_energy": "Sc 70%, Se 26%"}, {"frequency_cm-1": 240, "symmetry": "A1 (∥ c)", "relative_intensity": 2, "raman_active": true, "kinetic_energy": "Sc 70%, Se 24%"}, {"frequency_cm-1": 255, "symmetry": "A1 (∥ c)", "relative_intensity": 20, "raman_active": true, "kinetic_energy": "Sc 64%, Se 21%"}, {"frequency_cm-1": 276, "symmetry": "B2 (∥ b)", "relative_intensity": 2, "raman_active": true, "kinetic_energy": "Sc 63%, Se 23%"}, {"frequency_cm-1": 289, "symmetry": "A1 (∥ c)", "relative_intensity": 15, "raman_active": true, "kinetic_energy": "Ga 63%, Se 33%", "motion": "stretches Ga–Se"}, {"frequency_cm-1": 300, "symmetry": "B2 (∥ b)", "relative_intensity": 0, "raman_active": true, "kinetic_energy": "Ga 58%, Se 35%", "motion": "stretches Ga–Se"}]}, "ground_state": {"method": "r²SCAN+rVV10", "program": "dft", "energy_above_hull_meV_per_atom": 8, "magnetic_order": "none"}, "notes_on_the_results": {"notes": ["The Born charges, as means over directions and each element's atoms, are 2.63 for Sr, 3.47 for Sc, 2.47 for Ga and −2.24 for Se. A line's dipole needn't follow from the mean Born charges, since their principal values run from 2.44 to 4.54 for Sc, from 1.91 to 2.87 for Ga and from −3.37 to −1.37 for Se."]}, "run_times": {"this_property": ["r²SCAN+rVV10 finite-difference Γ-point phonons with their ground state (18 atoms, 40 k-points): 2.8 min on 16 vCPUs (AMD EPYC).", "r²SCAN DFPT permittivity and Born charges with their ground state (18 atoms, 40 k-points, further k-points of its own for the field's response): 77 s on 16 vCPUs (AMD EPYC).", "Together these used 65 vCPU-minutes."]}}